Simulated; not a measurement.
{"formula": "Rb2KTlBr4", "space_group": "P2/m", "property": "electric field gradients and quadrupole couplings", "method": {"name": "r²SCAN+rVV10", "program": "dft", "known_error": "In our tests on 74 crystals, 83 quadrupole couplings of various elements lay typically 10% from the measured ones, and within 25% four times in five, though small ones can be far off."}, "notes": ["The gradients are for atoms at rest. Vzz is the tensor's principal value of largest size. A coupling is the size of eQVzz/h, for the isotope's tabulated quadrupole moment Q (Stone, IAEA, INDC(NDS)-0833, 2021). A site's number counts its element's sites in the structure's order.", "Spin–orbit coupling is left out, which can move the gradients at and beside Tl. In our tests it moved some heavy elements' by next to nothing, and Bi's in Bi₂Se₃ by over half.", "We haven't compared a gradient at Tl with measurement, so the known error doesn't cover it.", "The remaining notes are on the crystal's structure and ground state.", "Without spin–orbit coupling, the gap in r²SCAN+rVV10 of a halide of Tl or Pb is typically about 10% too narrow.", "With spin–orbit coupling a gap in r²SCAN+rVV10 is usually too narrow, so it needn't be nearer the real one than the gap without."], "structure": {"cell": {"a": 8.201, "b": 4.742, "c": 8.236, "beta": 109.42}, "sites": [["Rb", "1a", 0, 0, 0], ["Rb", "1f", 0, 0.5, 0.5], ["K", "1e", 0.5, 0.5, 0], ["Tl", "1g", 0.5, 0, 0.5], ["Br", "2m", 0.2613, 0, 0.7563], ["Br", "2n", 0.2591, 0.5, 0.25]], "relaxed_in": "r²SCAN+rVV10", "starting_structure": "a calculated one from the Alexandria database"}, "values": {"sites": {"Rb1": {"Vzz_1e21_V_per_m2": -0.75, "asymmetry": 0.06, "isotope": "87Rb", "quadrupole_coupling_size_MHz": 2.42, "highest_NQR_line_MHz": 1.21}, "Rb2": {"Vzz_1e21_V_per_m2": -0.68, "asymmetry": 0.21, "isotope": "87Rb", "quadrupole_coupling_size_MHz": 2.2, "highest_NQR_line_MHz": 1.11}, "K": {"Vzz_1e21_V_per_m2": 0.29, "asymmetry": 0.11, "isotope": "39K", "quadrupole_coupling_size_MHz": 0.42, "highest_NQR_line_MHz": 0.211}, "Tl": {"Vzz_1e21_V_per_m2": 1.18, "asymmetry": 0.71}, "Br1": {"Vzz_1e21_V_per_m2": 2.04, "asymmetry": 0.04, "Vzz_axis": "along its bonds to Rb and Tl", "isotope": "79Br", "quadrupole_coupling_size_MHz": 15.2, "highest_NQR_line_MHz": 7.61}, "Br2": {"Vzz_1e21_V_per_m2": -1.97, "asymmetry": 0.16, "Vzz_axis": "along its bonds to K and Rb", "isotope": "79Br", "quadrupole_coupling_size_MHz": 14.7, "highest_NQR_line_MHz": 7.37}}}, "ground_state": {"method": "r²SCAN+rVV10", "program": "dft", "energy_above_hull_meV_per_atom": 13, "magnetic_order": "none"}, "notes_on_the_results": {"notes": ["By Löwdin's projections, Br1's p orbital along the axis of Vzz holds 1.87 electrons, and the two across it 1.92 each on average; Br2's p orbital along the axis of Vzz holds 1.92 electrons, and the two across it 1.86 each on average. These counts move charge from anions to cations, so they compare only between sites with like neighbours, and to about 0.03 electron. In our tests an imbalance of under 0.2 electron followed the gradient poorly."]}, "run_times": {"this_property": ["r²SCAN+rVV10 single point with electric field gradients (8 atoms, 120 k-points): 16 s on 4 vCPUs (AMD EPYC).", "r²SCAN+rVV10 single point (8 atoms, 120 k-points): 23 s on 4 vCPUs (Intel Xeon).", "Together these used 2.6 vCPU-minutes."]}}